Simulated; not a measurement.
{"material": "amorphous Ta₀.₇Sc₀.₃O₂.₂ on GaN", "family": "amorphous insulators on GaN and silicon carbide", "design": {"channel": "GaN", "host": "Ta", "guest": "Sc", "share": 0.3, "nitrogen": 0}, "what": "one cell of amorphous Ta₀.₇Sc₀.₃O₂.₂", "formula": "Sc9Ta21O66", "method": "Quenched from the melt with the learned potential PET-MAD, which also gave the vibrations, and relaxed with its cell in r²SCAN (our DFT code). The gap with vibrations is from one snapshot, so its difference from the gap at rest is noisy. A gap is at Γ. It passes over one filled level for every 20 anions, and up to as many empty ones that are spread over fewer than ten atoms. The optical permittivity is from r²SCAN in VASP.", "check_against_measurements": {"summary": "Barriers for holes were compared with 18 photoemission values from three groups, mostly of simple oxides on GaN. A change of insulator within one group's values was 0.63 eV off, against 1.03 eV for predicting no change, but among the metal oxides alone it was hardly better than predicting no change. Barriers for electrons failed the same check (1.6 eV off, no better than no change), and oxynitrides, the interface's own dipole and the other properties are unchecked.", "properties": {"barrier for holes": {"bar": "missed, with an error in a change of 0.63 eV, where 0.5 was allowed and predicting no change gives 1.03", "least_change_taken_as_resolved": "0.65 eV"}}, "failed": {"barrier for electrons": "an error in a change of 1.63 eV, against a bar of 0.50 and 1.60 for predicting no change"}}, "known_limit": "Against 12 measured cases on GaN and SiC, ten of this method's conduction edges were within about 0.8 eV, as often high as low. MgO's was about 3 eV too low, and that of an oxide of Al and Ti 1.5 eV too high. So a change in the barrier for electrons between insulators was no better than predicting none.", "caveats": ["By our own rule, a cell is partly crystallised if its cations' strongest Bragg peak is over half a perfect crystal's. Glassy ones have 0.15 to 0.4 of it, and some lie between.", "The hybrid's gaps of these glasses can miss those of real films by about 2 eV either way. Silica's is 9.9 eV against a measured 8.9 (Afanas'ev and Stesmans, 2000), and MgO's barriers on GaN are 2.3 eV for holes and 0.1 for electrons, against a measured 1.2 and 2.8 (Supardan and colleagues, 2019)."], "quench_ps": 13.8, "partly_crystallised": false, "density_g_cm3": 5.735, "optical_permittivity_zz": 3.609, "gap_ev": {"r2scan": 4.054, "hse06": 5.114, "dielectric_dependent_pbe0": 6.134, "dielectric_dependent_pbe0_with_vibrations": 6.059}, "cations": {"Sc": {"anions_around": 5.556, "median_bond_angstrom": 2.094}, "Ta": {"anions_around": 5.333, "median_bond_angstrom": 1.942}}, "largest_force_left_ev_angstrom": 0.045, "structure_from_learned_potential": {"lattice_angstrom": [[11.555, 0.0, 0.0], [0.0, 11.555, 0.0], [0.0, 0.0, 11.555]], "sites_fractional": [["O", 0.2122, 0.3405, 0.8431], ["O", 0.0621, 0.295, 0.6777], ["Sc", 0.6768, 0.3688, 0.5581], ["Sc", 0.5432, 0.1689, 0.7491], ["O", 0.2152, 0.0124, 0.6565], ["O", 0.3642, 0.1821, 0.0634], ["O", 0.8704, 0.2252, 0.7589], ["O", 0.7344, 0.8691, 0.1239], ["Ta", 0.2362, 0.9038, 0.0421], ["Sc", 0.7243, 0.7891, 0.4447], ["O", 0.5934, 0.0863, 0.1397], ["Ta", 0.9684, 0.7502, 0.8276], ["O", 0.5693, 0.8317, 0.83], ["Sc", 0.6752, 0.0616, 0.5318], ["O", 0.6391, 0.3085, 0.7142], ["O", 0.7639, 0.93, 0.3537], ["Ta", 0.0816, 0.3114, 0.3263], ["O", 0.6703, 0.4535, 0.9099], ["O", 0.1534, 0.1526, 0.3337], ["O", 0.679, 0.0666, 0.7102], ["Ta", 0.0866, 0.786, 0.2806], ["O", 0.5198, 0.1373, 0.5561], ["O", 0.1163, 0.6495, 0.8317], ["Ta", 0.438, 0.9141, 0.856], ["Ta", 0.6188, 0.4886, 0.0621], ["O", 0.2181, 0.0284, 0.1432], ["Sc", 0.7043, 0.9036, 0.7466], ["O", 0.0552, 0.8542, 0.7325], ["O", 0.6313, 0.4954, 0.2493], ["O", 0.5959, 0.5238, 0.5436], ["O", 0.9747, 0.2501, 0.0302], ["O", 0.8371, 0.6069, 0.2315], ["Sc", 0.3704, 0.4132, 0.9035], ["Ta", 0.7202, 0.0045, 0.2171], ["Ta", 0.775, 0.3583, 0.8161], ["O", 0.9043, 0.6468, 0.7216], ["O", 0.0617, 0.1068, 0.8346], ["Ta", 0.5793, 0.2438, 0.2886], ["O", 0.992, 0.2779, 0.4582], ["O", 0.1211, 0.6543, 0.3553], ["Ta", 0.8945, 0.5622, 0.5767], ["Ta", 0.8051, 0.4532, 0.2768], ["Ta", 0.819, 0.7243, 0.1123], ["Ta", 0.5157, 0.1832, 0.0189], ["O", 0.1843, 0.2976, 0.1764], ["O", 0.8361, 0.1006, 0.1653], ["O", 0.3854, 0.5591, 0.3993], ["O", 0.8458, 0.8553, 0.8261], ["O", 0.9879, 0.0669, 0.5722], ["O", 0.595, 0.6998, 0.3771], ["O", 0.9124, 0.7017, 0.9858], ["O", 0.6793, 0.6411, 0.0665], ["O", 0.2338, 0.1978, 0.5446], ["O", 0.0956, 0.9059, 0.3825], ["Ta", 0.5419, 0.5495, 0.3959], ["Sc", 0.1423, 0.0392, 0.479], ["O", 0.5248, 0.059, 0.9085], ["O", 0.3572, 0.5493, 0.8078], ["Ta", 0.2715, 0.1711, 0.2102], ["O", 0.5689, 0.3483, 0.4086], ["O", 0.6343, 0.1018, 0.3493], ["O", 0.3732, 0.2266, 0.7068], ["O", 0.2759, 0.0077, 0.9003], ["O", 0.685, 0.8875, 0.5755], ["O", 0.4951, 0.2871, 0.8953], ["O", 0.7772, 0.2104, 0.5345], ["O", 0.4342, 0.9991, 0.7117], ["O", 0.7376, 0.2338, 0.9597], ["O", 0.5673, 0.3098, 0.1267], ["O", 0.3917, 0.8634, 0.0156], ["O", 0.4122, 0.2065, 0.2864], ["O", 0.7842, 0.4196, 0.0989], ["O", 0.7467, 0.2861, 0.2608], ["O", 0.4621, 0.4937, 0.0303], ["O", 0.3173, 0.8086, 0.7981], ["Ta", 0.1432, 0.979, 0.7993], ["Ta", 0.8311, 0.2564, 0.0892], ["O", 0.9135, 0.4118, 0.8737], ["O", 0.9424, 0.7963, 0.2062], ["O", 0.8069, 0.4629, 0.4402], ["Ta", 0.9306, 0.2098, 0.5997], ["O", 0.8102, 0.4364, 0.6634], ["Ta", 0.3632, 0.0884, 0.5843], ["Ta", 0.2566, 0.6638, 0.7552], ["O", 0.041, 0.5306, 0.5457], ["Sc", 0.0317, 0.2812, 0.8612], ["O", 0.1978, 0.7939, 0.1598], ["O", 0.2422, 0.6785, 0.5997], ["O", 0.2662, 0.4446, 0.607], ["O", 0.3194, 0.0095, 0.4543], ["Sc", 0.2188, 0.5598, 0.473], ["O", 0.9537, 0.3808, 0.2448], ["O", 0.8535, 0.6911, 0.491], ["O", 0.1802, 0.4141, 0.3799], ["Ta", 0.2303, 0.3102, 0.6734], ["O", 0.1076, 0.8722, 0.9454]]}, "structure_after_r2scan": {"lattice_angstrom": [[11.155, -0.153, 0.301], [-0.153, 11.893, -0.078], [0.301, -0.078, 11.491]], "sites_fractional": [["O", 0.2098, 0.3369, 0.8395], ["O", 0.0667, 0.2917, 0.6723], ["Sc", 0.6735, 0.375, 0.5539], ["Sc", 0.5506, 0.1604, 0.7341], ["O", 0.2044, 0.0109, 0.6514], ["O", 0.3899, 0.1371, 0.0814], ["O", 0.8595, 0.2389, 0.7553], ["O", 0.7301, 0.8704, 0.1489], ["Ta", 0.2122, 0.9021, 0.0415], ["Sc", 0.7808, 0.8062, 0.4245], ["O", 0.6491, 0.1188, 0.1195], ["Ta", 0.9585, 0.7557, 0.832], ["O", 0.5659, 0.8395, 0.8229], ["Sc", 0.6942, 0.0549, 0.5149], ["O", 0.6308, 0.3115, 0.7121], ["O", 0.796, 0.9715, 0.3674], ["Ta", 0.0954, 0.3135, 0.3237], ["O", 0.6605, 0.4607, 0.9178], ["O", 0.1439, 0.1507, 0.3366], ["O", 0.6915, 0.0628, 0.6942], ["Ta", 0.0698, 0.7711, 0.2994], ["O", 0.5282, 0.1209, 0.5502], ["O", 0.1056, 0.6552, 0.84], ["Ta", 0.432, 0.9196, 0.8544], ["Ta", 0.6078, 0.4807, 0.0759], ["O", 0.1915, 0.0213, 0.1442], ["Sc", 0.7097, 0.9042, 0.7333], ["O", 0.0468, 0.8529, 0.7269], ["O", 0.6322, 0.4893, 0.2618], ["O", 0.602, 0.5319, 0.5348], ["O", 0.9507, 0.2484, 0.018], ["O", 0.8517, 0.5881, 0.2137], ["Sc", 0.3551, 0.416, 0.9187], ["Ta", 0.7398, 0.0138, 0.2239], ["Ta", 0.7667, 0.3726, 0.813], ["O", 0.8964, 0.6537, 0.7212], ["O", 0.0414, 0.1064, 0.8281], ["Ta", 0.5722, 0.2391, 0.2933], ["O", 0.9957, 0.2908, 0.4581], ["O", 0.1331, 0.6496, 0.3619], ["Ta", 0.9006, 0.5686, 0.5746], ["Ta", 0.8203, 0.444, 0.2711], ["Ta", 0.8015, 0.7204, 0.1313], ["Ta", 0.5329, 0.1861, 0.0063], ["O", 0.2012, 0.2821, 0.1697], ["O", 0.8658, 0.1015, 0.1679], ["O", 0.4013, 0.5894, 0.3929], ["O", 0.8333, 0.8554, 0.8359], ["O", 0.9721, 0.0739, 0.5639], ["O", 0.6453, 0.7153, 0.3619], ["O", 0.8996, 0.7161, 0.0009], ["O", 0.6628, 0.6354, 0.089], ["O", 0.2388, 0.1926, 0.5403], ["O", 0.0912, 0.8931, 0.3932], ["Ta", 0.5629, 0.5789, 0.3916], ["Sc", 0.1361, 0.0355, 0.476], ["O", 0.5303, 0.0634, 0.897], ["O", 0.3497, 0.5486, 0.8238], ["Ta", 0.2717, 0.1533, 0.2104], ["O", 0.5653, 0.3292, 0.4204], ["O", 0.6242, 0.0922, 0.3367], ["O", 0.3769, 0.2159, 0.7015], ["O", 0.2602, 0.0049, 0.8965], ["O", 0.7096, 0.8837, 0.5622], ["O", 0.4725, 0.289, 0.9072], ["O", 0.7736, 0.2202, 0.5278], ["O", 0.4276, 0.995, 0.708], ["O", 0.7111, 0.2436, 0.9456], ["O", 0.5571, 0.3122, 0.1369], ["O", 0.3766, 0.8757, 0.0177], ["O", 0.4043, 0.1952, 0.2997], ["O", 0.7785, 0.4051, 0.099], ["O", 0.7525, 0.2809, 0.2629], ["O", 0.4473, 0.4881, 0.0513], ["O", 0.3172, 0.803, 0.8055], ["Ta", 0.1258, 0.982, 0.7984], ["Ta", 0.8022, 0.2412, 0.0858], ["O", 0.912, 0.4179, 0.8672], ["O", 0.9051, 0.7846, 0.2592], ["O", 0.8163, 0.469, 0.4358], ["Ta", 0.9261, 0.2166, 0.5951], ["O", 0.8018, 0.4492, 0.663], ["Ta", 0.3619, 0.082, 0.5787], ["Ta", 0.2566, 0.6607, 0.7655], ["O", 0.0504, 0.5259, 0.5554], ["Sc", 0.0211, 0.2824, 0.8539], ["O", 0.1594, 0.7924, 0.1559], ["O", 0.2526, 0.6652, 0.6085], ["O", 0.2868, 0.435, 0.5989], ["O", 0.3179, 0.0077, 0.4453], ["Sc", 0.2324, 0.5559, 0.4747], ["O", 0.9765, 0.3883, 0.2423], ["O", 0.8917, 0.6956, 0.4826], ["O", 0.2017, 0.4132, 0.3734], ["Ta", 0.2406, 0.3062, 0.6679], ["O", 0.081, 0.8754, 0.9408]]}, "run_times": ["r²SCAN and HSE06 on the channel's crystal in our DFT code (4 atoms): 11 s on 16 vCPUs (Intel Xeon).", "melt, quench and vibrations of the glass with PET-MAD, 6 runs (96 atoms): 1,505 to 1,688 s each on 4 vCPUs (AMD EPYC).", "r²SCAN relaxation of the glass in our DFT code, 6 runs (96 atoms): 323 to 549 s each on 16 vCPUs (Intel Xeon).", "levels of the glass in our DFT code, once with HSE06 and twice with dielectric-dependent PBE0, 6 runs (96 atoms): 288 to 812 s each on 16 vCPUs (Intel Xeon).", "melt and quench of the insulator on the channel with PET-MAD, 10 runs (286 atoms): 1,160 to 1,697 s each on 16 vCPUs (AMD EPYC).", "r²SCAN relaxation of the stack in our DFT code, 10 runs (376 atoms): 507 to 1,589 s each on 16 vCPUs (Intel Xeon)."]}